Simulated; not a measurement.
{"formula": "CsHoSiS4", "space_group": "P2_12_12_1", "property": "band gap under pressure", "method": {"name": "r²SCAN+rVV10, from cells of slightly less and more volume with the shape and atoms relaxed, at 0 K", "program": "our DFT code", "known_error": "In our tests of r²SCAN on nine mostly stiff crystals without moments, the gap's dE/d ln V was on average 1.0 eV from the measured one and its dE/dP 7 meV per GPa, though a soft crystal's error per GPa can be many times that; none of those tests used our PAW files with 4f in the core."}, "notes": ["With 4f held in the core, the band edges are those of the other electrons, and the real crystal may have a 4f level between them.", "The remaining notes are on the crystal's structure and ground state.", "Ho is calculated as trivalent, with its 4f electrons held in the core, so their moment and levels are left out. Its PAW file is pslibrary's, regenerated with an added f projector that was set by agreement with VASP.", "The gap in r²SCAN+rVV10 is usually too narrow, but the 4f levels that are left out, above all Pr's and Tb's, can really lie inside a wide gap, and make the real one narrower still."], "caution": "Some of these results are doubtful; see the notes after them.", "structure": {"cell": {"a": 6.283, "b": 6.644, "c": 17.547}, "sites": [["Cs", "4a", -0.0002, 0.0101, 0.0311], ["Ho", "4a", 0.2076, 0.5183, 0.7281], ["Si", "4a", 0.2099, 0.0202, 0.3328], ["S", "4a", 0.0564, 0.5154, 0.0952], ["S", "4a", 0.0648, 0.7469, 0.8533], ["S", "4a", 0.1029, 0.246, 0.8443], ["S", "4a", 0.1072, 0.0756, 0.2198]], "relaxed_in": "r²SCAN+rVV10", "starting_structure": "a measured one from the Crystallography Open Database"}, "values": {"gap_slope_with_pressure_meV_per_GPa": -32.2, "gap_slope_with_log_volume_eV": 0.93, "least_direct_gap_slope_with_log_volume_eV": 0.97, "hydrostatic_bulk_modulus_GPa": 28.7}, "ground_state": {"method": "r²SCAN+rVV10", "program": "our DFT code", "energy_above_hull_meV_per_atom": 0, "band_gap_eV": 3.28, "magnetic_order_without_4f_moments": "none"}, "notes_on_the_results": {"notes": ["With 2% less and more volume (steps of 0.02 in ln V), and the shape and atoms relaxed, the pressure changes by +0.61 and −0.54 GPa, which is a bulk modulus of 28.7 GPa. Each 1% of volume changes a by 0.33%, b by 0.24% and c by 0.44%.", "The r²SCAN+rVV10 gap changes by −19 meV when squeezed and by +18 meV when stretched, so dE/d ln V is 0.93 eV and dE/dP is −32.2 meV per GPa.", "The least direct gap changes by −20 meV when squeezed and by +19 meV when stretched, so its dE/d ln V is 0.97 eV and its dE/dP is −33.9 meV per GPa.", "A slope of under 1 eV in the volume is within the method's error, so even its sign is unsure.", "The remaining notes are on the crystal's structure and ground state.", "An estimate puts this formula's other structure higher. It rests on a stored DFT result in our DFT code's r²SCAN, shifted by a fit to the scale of our DFT code's r²SCAN+rVV10. Only the shift depends on a structure that a learned potential relaxed."]}, "run_times": {"this_property": ["Our DFT code, r²SCAN+rVV10 relaxation in a fixed cell, 6 runs (28 atoms, 60 k-points): from 30 s (1 step) to 73 s (5 steps) on 16 vCPUs (AMD EPYC), summing to 5.0 min.", "Our DFT code, r²SCAN+rVV10 single point with band energies, 3 runs (28 atoms, bands at 29 k-points): from 21 s to 25 s (both of those: 12 k-points) on 16 vCPUs (AMD EPYC), summing to 70 s.", "Together these used 98 vCPU-minutes."]}}